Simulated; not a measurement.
{"formula": "TbFe3(BO3)4", "space_group": "R32", "property": "magnetic ground state among collinear orders", "method": {"name": "r²SCAN+U (U = 2.5 eV on Fe)", "program": "our DFT code", "known_error": "On oxides and halides with a U in our tests, it told rightly whether a magnet has a net moment or is an antiferromagnet in 158 of 184, missed measured ordered moments by 0.3 μB on average, and gave an order to 10 of 11 that really have none. Its competing phases and elements may have used one too. Put on one zero, their energies agreed within 0.13 meV per atom in nine of ten, but about one magnetic run in fifty ended in another state."}, "notes": ["The moments are spins alone, and a site's is that within a sphere whose radius is about 0.4 of its atom's shortest bond.", "A label such as O3 counts that element's sites, in the structure's order.", "Tb is calculated as trivalent, with its 4f electrons held in the core, so their moment and levels are left out. Its PAW file is pslibrary's, regenerated with an added f projector that was set by agreement with VASP.", "Tb's filled 4f level can really lie above the anions' bands, and narrow the gap greatly.", "In our tests on oxides, the gap in r²SCAN with a U missed measured ones by 0.5 eV on average, and was about as often too wide as too narrow."], "caution": "Some of these results are doubtful; see the notes after them.", "structure": {"cell": {"a": 9.56, "c": 7.58}, "sites": [["Tb", "3a", 0, 0, 0], ["Fe", "9d", 0.4518, 0, 0], ["B", "3b", 0, 0, 0.5], ["B", "9e", 0.5504, 0, 0.5], ["O", "9e", 0.1438, 0, 0.5], ["O", "9e", 0.4069, 0, 0.5], ["O", "18f", 0.0231, 0.8133, 0.1812]], "relaxed_in": "r²SCAN+U (U = 2.5 eV on Fe)", "starting_structure": "a calculated one from the Materials Project"}, "values": {"magnetic_order_without_4f_moments": "antiferromagnetic", "kind_of_order_is_decided_in_this_method": true, "net_moment_without_4f_moments_μB_per_formula_unit": 0.0, "site_moments_without_4f_moments_μB": {"Fe": [4.04, -4.04], "O3": [0.06, -0.06]}, "list_of_orders": [{"order": "the ground state's order (spins opposed in all of the Fe–Fe pairs at 3.19 Å and all at 4.38 Å)", "energy_meV_per_magnetic_atom": -22}, {"order": "spins opposed in all of the Fe–Fe pairs at 3.19 Å and 1/3 at 4.38 Å", "energy_meV_per_magnetic_atom": -20}, {"order": "spins opposed in 2/3 of the Fe–Fe pairs at 3.19 Å and none at 4.38 Å", "energy_meV_per_magnetic_atom": -18.1}, {"order": "spins opposed in 1/3 of the Fe–Fe pairs at 3.19 Å and 1/3 at 4.38 Å", "energy_meV_per_magnetic_atom": -16.8}, {"order": "parallel spins", "energy_meV_per_magnetic_atom": 0}]}, "ground_state": {"method": "r²SCAN+U", "program": "our DFT code", "energy_above_hull_meV_per_atom": 19}, "notes_on_the_results": {"notes": ["By their coarse meshes of k-points, the list's energies can be several meV off.", "Spins are opposed in all of the Fe–Fe pairs at 3.20 Å and in all at 4.36 Å. The spins form alternating (001) layers, 2.5 Å apart.", "This is the lowest state found from nine collinear starts. The list's distances and energies, per Fe, are from rougher runs with fewer k-points, on the structure relaxed from parallel spins. With the two compared states relaxed and with the full k-points, this state lies 23 meV per Fe below parallel spins. The list leaves out further states, from −13.1 up."]}}